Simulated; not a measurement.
{"series": "Responses to fields and strains: ZrO2 with 2 X on cation sites, in a cell of 32 formula units, as a (001) film at -1% strain", "what_changes": "the element X", "about": "These values are gathered from the members' own records, and the series may have further members that aren't given here. A pair of members is compared in the methods that have both. The methods disagree on it if two put it in opposite orders, each by more than any stated margin, and it's otherwise too close to tell if one is within that margin. Signs are counted likewise. A percentage is null where the mean size is within the margin. Agreement between methods doesn't show that they're right.", "quantities": [{"quantity": "the polar phase's static permittivity normal to the film", "methods_and_checks": ["DFT, for one domain at 0 K, from structures that the learned potential PET-MAD proposed. Each functional has its own relaxations. Against measurements, the static permittivity of stress-free cells in r²SCAN+rVV10 had errors of −31 to +145% (8 values) in HfO2 and its alloys and −11 to +27% (6 values) in ZrO2 and its alloys."], "members": [{"member": "Si", "r²SCAN+rVV10": 31.4, "PBEsol": 31.7, "LDA": 31.1}, {"member": "Ge", "r²SCAN+rVV10": 30.1, "r²SCAN": 31.4, "PBEsol": 30.4, "LDA": 28.7}, {"member": "Ce", "r²SCAN+rVV10": 28.2, "r²SCAN": 29.0, "PBEsol": 29.2, "LDA": 27.6}, {"member": "Ti", "r²SCAN+rVV10": 28.7, "r²SCAN": 30.7, "PBEsol": 29.1, "LDA": 26.7}], "agreement": {"margin": 0.3, "all methods": {"on_each_member's_sign": {"agree": 4, "disagree": 0}, "on_each_pair's_order": {"agree": 5, "disagree": 1}}, "PBEsol against r²SCAN+rVV10": {"on_each_member's_sign": {"agree": 4, "disagree": 0}, "on_each_pair's_order": {"agree": 5, "disagree": 0, "too_close_to_tell": 1}, "mean_difference": 0.5, "mean_absolute_difference_as_percent_of_the_mean_size": 1.7, "mean_absolute_difference_in_changes_between_members_as_percent_of_their_mean_size": 20.0}, "LDA against r²SCAN+rVV10": {"on_each_member's_sign": {"agree": 4, "disagree": 0}, "on_each_pair's_order": {"agree": 5, "disagree": 1}, "mean_difference": -1.07, "mean_absolute_difference_as_percent_of_the_mean_size": 3.6, "mean_absolute_difference_in_changes_between_members_as_percent_of_their_mean_size": 53.6}, "r²SCAN against r²SCAN+rVV10": {"on_each_member's_sign": {"agree": 3, "disagree": 0}, "on_each_pair's_order": {"agree": 3, "disagree": 0}, "mean_difference": 1.37, "mean_absolute_difference_as_percent_of_the_mean_size": 4.7, "mean_absolute_difference_in_changes_between_members_as_percent_of_their_mean_size": 63.2}}}, {"quantity": "the polar phase's e33, in C/m²", "methods_and_checks": ["DFT, for one domain at 0 K, from structures that the learned potential PET-MAD proposed. Each functional has its own relaxations. Signs are for an axis along the polarisation, as counted from the fluorite structure. This quantity wasn't checked against measurements in HfO2 or ZrO2."], "members": [{"member": "Si", "r²SCAN+rVV10": -1.37, "PBEsol": -1.28, "LDA": -1.41}, {"member": "Ge", "r²SCAN+rVV10": -1.62, "r²SCAN": -1.47, "PBEsol": -1.49, "LDA": -1.72}, {"member": "Ce", "r²SCAN+rVV10": -1.45, "r²SCAN": -1.22, "PBEsol": -1.34, "LDA": -1.61}, {"member": "Ti", "r²SCAN+rVV10": -1.53, "r²SCAN": -1.6, "PBEsol": -1.38, "LDA": -1.54}], "agreement": {"margin": 0.015, "all methods": {"on_each_member's_sign": {"agree": 4, "disagree": 0}, "on_each_pair's_order": {"agree": 4, "disagree": 2}}, "PBEsol against r²SCAN+rVV10": {"on_each_member's_sign": {"agree": 4, "disagree": 0}, "on_each_pair's_order": {"agree": 6, "disagree": 0}, "mean_difference": 0.12, "mean_absolute_difference_as_percent_of_the_mean_size": 8.0, "mean_absolute_difference_in_changes_between_members_as_percent_of_their_mean_size": 24.1}, "LDA against r²SCAN+rVV10": {"on_each_member's_sign": {"agree": 4, "disagree": 0}, "on_each_pair's_order": {"agree": 5, "disagree": 1}, "mean_difference": -0.0775, "mean_absolute_difference_as_percent_of_the_mean_size": 5.2, "mean_absolute_difference_in_changes_between_members_as_percent_of_their_mean_size": 61.4}, "r²SCAN against r²SCAN+rVV10": {"on_each_member's_sign": {"agree": 3, "disagree": 0}, "on_each_pair's_order": {"agree": 2, "disagree": 1}, "mean_difference": 0.103, "mean_absolute_difference_as_percent_of_the_mean_size": 9.8, "mean_absolute_difference_in_changes_between_members_as_percent_of_their_mean_size": 176.5}}}, {"quantity": "the polar phase's d33 with its plane clamped, in pm/V", "methods_and_checks": ["DFT, for one domain at 0 K, from structures that the learned potential PET-MAD proposed. Each functional has its own relaxations. Signs are for an axis along the polarisation, as counted from the fluorite structure. This quantity wasn't checked against measurements in HfO2 or ZrO2."], "members": [{"member": "Si", "r²SCAN+rVV10": -3.68, "PBEsol": -3.62, "LDA": -3.69}, {"member": "Ge", "r²SCAN+rVV10": -4.09, "r²SCAN": -3.71, "PBEsol": -3.89, "LDA": -4.34}, {"member": "Ce", "r²SCAN+rVV10": -3.8, "r²SCAN": -3.15, "PBEsol": -3.61, "LDA": -4.2}, {"member": "Ti", "r²SCAN+rVV10": -4.02, "r²SCAN": -4.26, "PBEsol": -3.73, "LDA": -3.98}], "agreement": {"margin": 0.05, "all methods": {"on_each_member's_sign": {"agree": 4, "disagree": 0}, "on_each_pair's_order": {"agree": 3, "disagree": 2, "too_close_to_tell": 1}}, "PBEsol against r²SCAN+rVV10": {"on_each_member's_sign": {"agree": 4, "disagree": 0}, "on_each_pair's_order": {"agree": 5, "disagree": 0, "too_close_to_tell": 1}, "mean_difference": 0.185, "mean_absolute_difference_as_percent_of_the_mean_size": 4.7, "mean_absolute_difference_in_changes_between_members_as_percent_of_their_mean_size": 48.3}, "LDA against r²SCAN+rVV10": {"on_each_member's_sign": {"agree": 4, "disagree": 0}, "on_each_pair's_order": {"agree": 5, "disagree": 1}, "mean_difference": -0.155, "mean_absolute_difference_as_percent_of_the_mean_size": 4.5, "mean_absolute_difference_in_changes_between_members_as_percent_of_their_mean_size": 107.6}, "r²SCAN against r²SCAN+rVV10": {"on_each_member's_sign": {"agree": 3, "disagree": 0}, "on_each_pair's_order": {"agree": 2, "disagree": 1}, "mean_difference": 0.263, "mean_absolute_difference_as_percent_of_the_mean_size": 10.7, "mean_absolute_difference_in_changes_between_members_as_percent_of_their_mean_size": 306.9}}}, {"quantity": "the tetragonal phase's static permittivity normal to the film, with its fourfold axis in the film's plane", "methods_and_checks": ["DFT, for one domain at 0 K, from structures that the learned potential PET-MAD proposed. Each functional has its own relaxations. Against measurements, the static permittivity of stress-free cells in r²SCAN+rVV10 had errors of −31 to +145% (8 values) in HfO2 and its alloys and −11 to +27% (6 values) in ZrO2 and its alloys."], "members": [{"member": "Si", "note": "In r²SCAN+rVV10, r²SCAN and PBEsol the tetragonal cell has distorted with the cell's own period, and only 53% of the Hf and Zr that could have eight bonds keep them. That can halve its permittivity. The other methods are in a less distorted form.", "r²SCAN+rVV10": 39.7, "r²SCAN": 42.8, "PBEsol": 41.7, "LDA": 38.8}, {"member": "Ge", "r²SCAN+rVV10": 49.4, "r²SCAN": 53.1, "PBEsol": 52.9, "LDA": 42.4}, {"member": "Ce", "r²SCAN+rVV10": 57.2, "r²SCAN": 66.7, "PBEsol": 61.1, "LDA": 47.8}, {"member": "Ti", "r²SCAN+rVV10": 64.6, "r²SCAN": 73.7, "PBEsol": 69.9, "LDA": 52.8}], "agreement": {"margin": 0.5, "all methods": {"on_each_member's_sign": {"agree": 4, "disagree": 0}, "on_each_pair's_order": {"agree": 6, "disagree": 0}}, "r²SCAN against r²SCAN+rVV10": {"on_each_member's_sign": {"agree": 4, "disagree": 0}, "on_each_pair's_order": {"agree": 6, "disagree": 0}, "mean_difference": 6.35, "mean_absolute_difference_as_percent_of_the_mean_size": 12.0, "mean_absolute_difference_in_changes_between_members_as_percent_of_their_mean_size": 29.8}, "PBEsol against r²SCAN+rVV10": {"on_each_member's_sign": {"agree": 4, "disagree": 0}, "on_each_pair's_order": {"agree": 6, "disagree": 0}, "mean_difference": 3.68, "mean_absolute_difference_as_percent_of_the_mean_size": 7.0, "mean_absolute_difference_in_changes_between_members_as_percent_of_their_mean_size": 12.5}, "LDA against r²SCAN+rVV10": {"on_each_member's_sign": {"agree": 4, "disagree": 0}, "on_each_pair's_order": {"agree": 6, "disagree": 0}, "mean_difference": -7.28, "mean_absolute_difference_as_percent_of_the_mean_size": 13.8, "mean_absolute_difference_in_changes_between_members_as_percent_of_their_mean_size": 42.5}}}, {"quantity": "the monoclinic phase's static permittivity normal to the film, with its long axis (when stress-free) along the film's normal and its twofold axis in the film's plane", "methods_and_checks": ["DFT, for one domain at 0 K, from structures that the learned potential PET-MAD proposed. Each functional has its own relaxations. Against measurements, the static permittivity of stress-free cells in r²SCAN+rVV10 had errors of −31 to +145% (8 values) in HfO2 and its alloys and −11 to +27% (6 values) in ZrO2 and its alloys."], "members": [{"member": "Si", "note": "In every method the monoclinic cell lies 26 to 29% of the way from the pure phase to the tetragonal phase, so its permittivity can be far from an undistorted one's.", "r²SCAN+rVV10": 17.1, "r²SCAN": 17.5, "PBEsol": 17.8, "LDA": 17.0}, {"member": "Ge", "r²SCAN+rVV10": 16.4, "r²SCAN": 17.0, "PBEsol": 17.0, "LDA": 16.1}, {"member": "Ce", "r²SCAN+rVV10": 17.1, "r²SCAN": 17.4, "PBEsol": 17.6, "LDA": 16.7}, {"member": "Ti", "r²SCAN+rVV10": 16.9, "r²SCAN": 17.2, "PBEsol": 17.4, "LDA": 16.4}], "agreement": {"margin": 0.2, "all methods": {"on_each_member's_sign": {"agree": 4, "disagree": 0}, "on_each_pair's_order": {"agree": 2, "disagree": 0, "too_close_to_tell": 4}}, "r²SCAN against r²SCAN+rVV10": {"on_each_member's_sign": {"agree": 4, "disagree": 0}, "on_each_pair's_order": {"agree": 2, "disagree": 0, "too_close_to_tell": 4}, "mean_difference": 0.4, "mean_absolute_difference_as_percent_of_the_mean_size": 2.4, "mean_absolute_difference_in_changes_between_members_as_percent_of_their_mean_size": 43.5}, "PBEsol against r²SCAN+rVV10": {"on_each_member's_sign": {"agree": 4, "disagree": 0}, "on_each_pair's_order": {"agree": 3, "disagree": 0, "too_close_to_tell": 3}, "mean_difference": 0.575, "mean_absolute_difference_as_percent_of_the_mean_size": 3.4, "mean_absolute_difference_in_changes_between_members_as_percent_of_their_mean_size": 30.4}, "LDA against r²SCAN+rVV10": {"on_each_member's_sign": {"agree": 4, "disagree": 0}, "on_each_pair's_order": {"agree": 3, "disagree": 0, "too_close_to_tell": 3}, "mean_difference": -0.325, "mean_absolute_difference_as_percent_of_the_mean_size": 1.9, "mean_absolute_difference_in_changes_between_members_as_percent_of_their_mean_size": 56.5}}}]}